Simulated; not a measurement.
{"formula": "Sr2Pt4ZnAs3", "space_group": "P-4m2", "property": "Bader charges", "method": {"name": "r²SCAN, with Bader's analysis of the density", "program": "our DFT code", "known_error": "In our tests on over 100 crystals, our DFT code's and VASP's mean charges of an element differed by 0.01 e in the median, and by about 0.3 e at most, in perchlorates, where our DFT code's match a calculation with all the electrons."}, "notes": ["Sites are numbered by element in the order of the structure's list, and are given only where an element's atoms differ by 0.05 e or more.", "A Bader charge is not an oxidation state: in a salt it's usually smaller, and in an alloy it also counts how the atoms share the space.", "Our own script averages the atoms' charges, and gives any maximum of the density on a bond between two like atoms of a non-metal or metalloid to those atoms.", "Electrons between the atoms, as in an electride, count as an atom's unless the density has a maximum there.", "The values leave out spin–orbit coupling."], "values": {"mean_charges_e": {"Sr": 1.44, "Pt": -0.79, "Zn": 0.44, "As": -0.06}, "charges_of_unlike_sites_e": {"Pt1": -0.6, "Pt2": -0.6, "Pt3": -0.97, "As1": -0.11, "As2": -0.03}, "mean_basin_volumes_Å3": {"Sr": 17.7, "Pt": 23.2, "Zn": 13.7, "As": 18.5}}, "structure": {"cell": {"a": 4.448, "c": 9.98}, "sites": [["Sr", "2g", 0, 0.5, 0.251], ["Pt", "1a", 0, 0, 0], ["Pt", "1b", 0.5, 0.5, 0], ["Pt", "2g", 0, 0.5, 0.6208], ["Zn", "1c", 0.5, 0.5, 0.5], ["As", "1d", 0, 0, 0.5], ["As", "2g", 0, 0.5, 0.8721]], "relaxed_in": "r²SCAN", "starting_structure": "a calculated one from the Alexandria database"}, "ground_state": {"method": "r²SCAN", "program": "our DFT code", "energy_above_hull_meV_per_atom": 95, "magnetic_order": "none"}, "run_times": {"this_property": ["Our DFT code, r²SCAN single point with Bader charges (10 atoms, 432 k-points): 41 s on 4 vCPUs (AMD EPYC)."]}}